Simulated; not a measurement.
{"material": "amorphous Hf₀.₈Ga₀.₂O₁.₉ on InAlAs₂", "family": "amorphous insulators on silicon, germanium and other cubic channels", "design": {"channel": "InAlAs2", "host": "Hf", "guest": "Ga", "share": 0.2, "nitrogen": 0}, "what": "one cell of amorphous Hf₀.₈Ga₀.₂O₁.₉", "formula": "Ga8Hf32O76", "method": "Quenched from the melt with the learned potential PET-MAD, which also gave the vibrations, and relaxed with its cell in r²SCAN (our DFT code). The gap with vibrations is from one snapshot, so its difference from the gap at rest is noisy. A gap is at Γ. It passes over one filled level for every 20 anions, and up to as many empty ones that are spread over fewer than ten atoms. The optical permittivity is from r²SCAN in VASP.", "check_against_measurements": {"summary": "This method failed its check, against internal photoemission from one group on 12 channels and photoemission from seven groups on silicon. Between channels, a change in the insulator's conduction edge over the channel's valence edge was 0.68 eV off (root mean square), where 0.5 was allowed and predicting no change gives 0.70. A change of insulator was 0.69 eV off for electrons, against 0.64, and 0.87 for holes, against 0.92. Without silica, both were about twice as far off as predicting no change. Against internal photoemission, the conduction edges of insulators other than silica lay 0.5 eV too low on silicon, on average, and 0.5 eV too high on germanium. Barriers for holes were 0.7 eV too high on average, and Al₂O₃'s and HfO₂'s on silicon 0.9 to 2.3 eV too high. Nine of the alloy channels weren't compared, SiGe among them. The channel's gap, which the barrier for electrons subtracts, is unchecked, as are the density, the permittivity and the bonds.", "properties": {}}, "caveats": ["By our own rule, a cell is partly crystallised if its cations' strongest Bragg peak is over half a perfect crystal's. Glassy ones have 0.15 to 0.4 of it, and some lie between.", "The hybrid's gaps of these glasses can miss those of real films by about 2 eV either way. Silica's is 9.9 eV against a measured 8.9 (Afanas'ev and Stesmans, 2000)."], "quench_ps": 14.1, "partly_crystallised": false, "density_g_cm3": 8.537, "optical_permittivity_zz": 4.033, "gap_ev": {"r2scan": 4.445, "hse06": 5.535, "dielectric_dependent_pbe0": 6.266, "dielectric_dependent_pbe0_with_vibrations": 6.053}, "cations": {"Ga": {"anions_around": 5.0, "median_bond_angstrom": 1.918}, "Hf": {"anions_around": 6.406, "median_bond_angstrom": 2.117}}, "largest_force_left_ev_angstrom": 0.048, "structure_from_learned_potential": {"lattice_angstrom": [[11.351, 0.0, 0.0], [0.0, 11.351, 0.0], [0.0, 0.0, 11.351]], "sites_fractional": [["O", 0.4075, 0.7204, 0.3568], ["O", 0.2304, 0.4965, 0.5608], ["O", 0.3553, 0.4992, 0.7656], ["O", 0.252, 0.7463, 0.683], ["Hf", 0.3547, 0.576, 0.4462], ["O", 0.206, 0.1613, 0.6274], ["O", 0.9772, 0.7531, 0.5896], ["Hf", 0.754, 0.4017, 0.0677], ["Hf", 0.9092, 0.1419, 0.019], ["Hf", 0.4816, 0.389, 0.812], ["O", 0.4603, 0.3156, 0.6356], ["Ga", 0.7111, 0.5275, 0.8019], ["Hf", 0.1153, 0.6529, 0.6108], ["O", 0.9631, 0.719, 0.311], ["Hf", 0.6034, 0.3438, 0.2901], ["O", 0.1379, 0.2799, 0.4107], ["Hf", 0.8344, 0.7496, 0.6917], ["Hf", 0.7276, 0.0325, 0.2971], ["Hf", 0.0961, 0.6023, 0.3086], ["Hf", 0.8186, 0.4899, 0.4952], ["O", 0.0938, 0.5228, 0.7403], ["O", 0.6487, 0.8399, 0.3129], ["O", 0.6421, 0.9685, 0.9466], ["O", 0.4783, 0.0397, 0.527], ["Hf", 0.0444, 0.1192, 0.7147], ["Hf", 0.0007, 0.3777, 0.8463], ["O", 0.2418, 0.3332, 0.1469], ["O", 0.1994, 0.8653, 0.9654], ["O", 0.179, 0.7827, 0.239], ["O", 0.2846, 0.6445, 0.9158], ["O", 0.4188, 0.4149, 0.9867], ["Ga", 0.9272, 0.2933, 0.2943], ["O", 0.3461, 0.1958, 0.4611], ["O", 0.3799, 0.2435, 0.8247], ["O", 0.7343, 0.0224, 0.4877], ["O", 0.0118, 0.4428, 0.261], ["Hf", 0.5187, 0.5612, 0.043], ["Hf", 0.9118, 0.6363, 0.9614], ["O", 0.0124, 0.0945, 0.5295], ["O", 0.4725, 0.8205, 0.6334], ["O", 0.6705, 0.3941, 0.4662], ["O", 0.738, 0.8004, 0.545], ["O", 0.7947, 0.581, 0.6446], ["O", 0.5971, 0.7376, 0.0688], ["O", 0.391, 0.9321, 0.3124], ["Hf", 0.0277, 0.8963, 0.9155], ["O", 0.7835, 0.0832, 0.1359], ["O", 0.4473, 0.2559, 0.2449], ["O", 0.2288, 0.1051, 0.0233], ["O", 0.9858, 0.7725, 0.0576], ["O", 0.7573, 0.6813, 0.8587], ["O", 0.628, 0.2752, 0.1152], ["Hf", 0.3014, 0.3218, 0.3204], ["Hf", 0.4121, 0.6762, 0.7463], ["O", 0.093, 0.9664, 0.7693], ["O", 0.0482, 0.523, 0.9599], ["Hf", 0.1748, 0.0989, 0.4444], ["O", 0.6189, 0.1727, 0.358], ["O", 0.9088, 0.3298, 0.4732], ["O", 0.6363, 0.4436, 0.9347], ["O", 0.2427, 0.491, 0.3322], ["Ga", 0.2749, 0.8303, 0.373], ["Hf", 0.2552, 0.7242, 0.0719], ["O", 0.8653, 0.1475, 0.3435], ["Ga", 0.2158, 0.5117, 0.8565], ["O", 0.785, 0.3584, 0.2455], ["O", 0.8823, 0.9983, 0.9058], ["O", 0.0276, 0.2224, 0.1682], ["O", 0.7696, 0.5979, 0.3774], ["O", 0.7481, 0.1816, 0.9314], ["O", 0.3806, 0.8698, 0.0883], ["O", 0.4469, 0.1143, 0.9989], ["O", 0.18, 0.3611, 0.925], ["O", 0.0135, 0.1958, 0.8752], ["Hf", 0.7929, 0.7678, 0.3829], ["Hf", 0.3464, 0.9693, 0.9418], ["Hf", 0.4518, 0.0959, 0.3438], ["Hf", 0.849, 0.1542, 0.52], ["O", 0.0114, 0.5351, 0.4895], ["O", 0.4695, 0.5837, 0.5853], ["Ga", 0.5415, 0.4327, 0.5585], ["Hf", 0.6138, 0.9422, 0.6028], ["O", 0.5406, 0.6239, 0.8564], ["Ga", 0.3228, 0.8941, 0.6421], ["O", 0.8586, 0.1121, 0.6952], ["Hf", 0.0938, 0.3856, 0.5429], ["O", 0.1513, 0.5816, 0.1399], ["O", 0.3432, 0.0101, 0.755], ["O", 0.0183, 0.3095, 0.681], ["Ga", 0.1434, 0.0996, 0.1677], ["Hf", 0.0123, 0.8692, 0.2158], ["O", 0.4011, 0.6516, 0.1406], ["Hf", 0.6193, 0.1123, 0.0514], ["O", 0.8583, 0.4764, 0.8487], ["O", 0.2627, 0.1366, 0.2795], ["O", 0.0997, 0.9985, 0.306], ["O", 0.6004, 0.4877, 0.174], ["O", 0.9655, 0.756, 0.8253], ["O", 0.8157, 0.5645, 0.0819], ["O", 0.7156, 0.8767, 0.7515], ["Hf", 0.3262, 0.2557, 0.9989], ["O", 0.8627, 0.9119, 0.2951], ["O", 0.0233, 0.0019, 0.0828], ["O", 0.6231, 0.4336, 0.7076], ["Hf", 0.6164, 0.8027, 0.9052], ["Hf", 0.4957, 0.8119, 0.2162], ["Ga", 0.7454, 0.0539, 0.8144], ["O", 0.1957, 0.6916, 0.4471], ["O", 0.2439, 0.9351, 0.5033], ["O", 0.5667, 0.0166, 0.2013], ["Hf", 0.0875, 0.4102, 0.1036], ["O", 0.6123, 0.0767, 0.7144], ["O", 0.9223, 0.3381, 0.0225], ["O", 0.4452, 0.8281, 0.8629], ["O", 0.4519, 0.4271, 0.3984], ["Hf", 0.3886, 0.1572, 0.6456]]}, "structure_after_r2scan": {"lattice_angstrom": [[11.429, -0.187, 0.18], [-0.187, 11.318, -0.221], [0.18, -0.221, 11.266]], "sites_fractional": [["O", 0.4052, 0.7276, 0.3587], ["O", 0.2248, 0.5098, 0.5613], ["O", 0.3509, 0.4968, 0.765], ["O", 0.2506, 0.7475, 0.6872], ["Hf", 0.3519, 0.583, 0.4492], ["O", 0.2035, 0.1578, 0.6334], ["O", 0.9792, 0.7625, 0.5849], ["Hf", 0.7586, 0.3977, 0.0572], ["Hf", 0.9133, 0.1349, 0.0215], ["Hf", 0.4796, 0.3975, 0.8106], ["O", 0.4593, 0.3171, 0.6343], ["Ga", 0.7178, 0.5244, 0.7991], ["Hf", 0.1086, 0.6607, 0.6184], ["O", 0.9643, 0.7204, 0.3127], ["Hf", 0.6036, 0.3483, 0.287], ["O", 0.1442, 0.2845, 0.4247], ["Hf", 0.8367, 0.7529, 0.6883], ["Hf", 0.7276, 0.0315, 0.2989], ["Hf", 0.0963, 0.6033, 0.3139], ["Hf", 0.8175, 0.4925, 0.487], ["O", 0.0887, 0.5056, 0.7335], ["O", 0.6441, 0.8424, 0.3193], ["O", 0.645, 0.9674, 0.9485], ["O", 0.4823, 0.0452, 0.5301], ["Hf", 0.0438, 0.1056, 0.7135], ["Hf", 0.9978, 0.3666, 0.8458], ["O", 0.2419, 0.335, 0.1485], ["O", 0.2019, 0.8662, 0.9675], ["O", 0.18, 0.7834, 0.2407], ["O", 0.275, 0.6476, 0.9093], ["O", 0.4193, 0.4202, 0.989], ["Ga", 0.922, 0.2933, 0.2907], ["O", 0.345, 0.1947, 0.4626], ["O", 0.3817, 0.2451, 0.8254], ["O", 0.7327, 0.0292, 0.4877], ["O", 0.0126, 0.4407, 0.264], ["Hf", 0.5262, 0.5627, 0.0493], ["Hf", 0.9145, 0.6312, 0.9576], ["O", 0.0129, 0.0895, 0.5263], ["O", 0.4675, 0.8239, 0.63], ["O", 0.666, 0.3997, 0.462], ["O", 0.7444, 0.8036, 0.5427], ["O", 0.8011, 0.5813, 0.6434], ["O", 0.6011, 0.7414, 0.0714], ["O", 0.3861, 0.9387, 0.3118], ["Hf", 0.0341, 0.8896, 0.9132], ["O", 0.7823, 0.0902, 0.1389], ["O", 0.4474, 0.2555, 0.247], ["O", 0.2314, 0.1052, 0.022], ["O", 0.9902, 0.7671, 0.0536], ["O", 0.7612, 0.6796, 0.8602], ["O", 0.6266, 0.2801, 0.1089], ["Hf", 0.2997, 0.3255, 0.3215], ["Hf", 0.407, 0.6784, 0.7502], ["O", 0.0975, 0.9565, 0.7643], ["O", 0.0481, 0.5193, 0.956], ["Hf", 0.175, 0.0998, 0.4444], ["O", 0.62, 0.1754, 0.3515], ["O", 0.9062, 0.3338, 0.4749], ["O", 0.6369, 0.4483, 0.9336], ["O", 0.2449, 0.497, 0.3307], ["Ga", 0.2734, 0.8323, 0.3755], ["Hf", 0.2582, 0.7265, 0.0716], ["O", 0.8668, 0.1481, 0.3472], ["Ga", 0.2097, 0.5074, 0.8538], ["O", 0.7858, 0.3582, 0.2395], ["O", 0.8868, 0.9859, 0.9055], ["O", 0.0272, 0.2204, 0.1655], ["O", 0.7688, 0.5977, 0.3727], ["O", 0.7577, 0.1786, 0.9341], ["O", 0.3834, 0.8713, 0.0867], ["O", 0.4511, 0.1184, 0.0005], ["O", 0.1795, 0.3586, 0.9257], ["O", 0.0184, 0.188, 0.8742], ["Hf", 0.7893, 0.7681, 0.3761], ["Hf", 0.3503, 0.9705, 0.943], ["Hf", 0.4541, 0.1007, 0.3483], ["Hf", 0.8561, 0.156, 0.5266], ["O", 0.0096, 0.5402, 0.4913], ["O", 0.4679, 0.5882, 0.5871], ["Ga", 0.5355, 0.4382, 0.556], ["Hf", 0.6125, 0.943, 0.6031], ["O", 0.5341, 0.6238, 0.857], ["Ga", 0.3203, 0.8946, 0.6423], ["O", 0.861, 0.0915, 0.6951], ["Hf", 0.0847, 0.3937, 0.5526], ["O", 0.1516, 0.5802, 0.1402], ["O", 0.3441, 0.0117, 0.7586], ["O", 0.0013, 0.2949, 0.6767], ["Ga", 0.1414, 0.1002, 0.1672], ["Hf", 0.0139, 0.865, 0.2154], ["O", 0.3997, 0.6544, 0.1362], ["Hf", 0.6206, 0.1114, 0.0552], ["O", 0.8539, 0.4624, 0.8527], ["O", 0.257, 0.142, 0.2779], ["O", 0.0972, 0.9989, 0.3055], ["O", 0.5993, 0.4918, 0.1803], ["O", 0.977, 0.7417, 0.8155], ["O", 0.8163, 0.5631, 0.0812], ["O", 0.7104, 0.8682, 0.7514], ["Hf", 0.3312, 0.2566, 0.0011], ["O", 0.8589, 0.9093, 0.2826], ["O", 0.0239, 0.9986, 0.0816], ["O", 0.6216, 0.4396, 0.7027], ["Hf", 0.6172, 0.7988, 0.9043], ["Hf", 0.4955, 0.8193, 0.2168], ["Ga", 0.7491, 0.0457, 0.8178], ["O", 0.192, 0.6975, 0.4524], ["O", 0.2432, 0.9399, 0.5072], ["O", 0.5685, 0.0094, 0.1999], ["Hf", 0.0918, 0.4102, 0.1013], ["O", 0.6185, 0.0705, 0.7229], ["O", 0.9265, 0.3339, 0.0234], ["O", 0.4494, 0.8296, 0.8625], ["O", 0.447, 0.4319, 0.401], ["Hf", 0.3826, 0.1589, 0.647]]}, "run_times": ["r²SCAN and HSE06 on the channel's crystal in our DFT code (8 atoms): 322 s on 16 vCPUs (Intel Xeon).", "melt, quench and vibrations of the glass with PET-MAD, 6 runs (116 atoms): 2,748 to 3,529 s each on 4 vCPUs (AMD EPYC).", "r²SCAN relaxation of the glass in our DFT code, 6 runs (116 atoms): 183 to 1,103 s each on 16 vCPUs (AMD EPYC).", "levels of the glass in our DFT code, once with HSE06 and twice with dielectric-dependent PBE0, 6 runs (116 atoms): 951 to 1,694 s each on 16 vCPUs (AMD EPYC).", "melt and quench of the insulator on the channel with PET-MAD, 10 runs (245 atoms): 1,240 to 1,692 s each on 16 vCPUs (AMD EPYC).", "r²SCAN relaxation of the stack in our DFT code, 10 runs (245 atoms): 242 to 1,433 s each on 16 vCPUs (AMD EPYC, Intel Xeon)."]}